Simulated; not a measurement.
{"film": "amorphous AlN", "guest": "Cs", "charge": "+1", "method": "Plane-wave PAW DFT in our DFT code, at Γ, in fixed periodic cells with one added atom of the guest. Many starts were proposed by a learned potential, and r²SCAN found every structure here, with a cutoff of 330 eV, coarse grids and a held total spin. Energies are single points at those structures, with a free spin and the program's search for lower electronic states, in r²SCAN, r²SCAN+rVV10 and PBEsol at 570 eV, and in HSE06 and DD-PBE0 at 510 eV. (The cutoffs are smooth, and the program's warnings quote their upper ends, 10% higher.) Another method may prefer another site, spin or path than r²SCAN's. DD-PBE0 is PBE0 with 1/ε∞ of exact exchange, here 0.23. A full shell with a wide gap was tested for a magnetic state only in r²SCAN. There is no spin–orbit coupling, and no thermal or zero-point term. A cell's highest filled and lowest empty Kohn–Sham levels are given where they lie at the guest, shifted for its images, which can put them outside the gap.", "cells": "The film is modelled by 6 periodic cells, with no surface, which were chosen from 12 for a low energy and a wide gap. First the learned potential PET-MAD-S 1.6 quenched them from the melt at a median rate of about 100 K/ps, with springs to keep hot anions from pairing. r²SCAN, in an earlier build of our DFT code, then aged each by keeping whichever of over 100 local disturbances lowered it, and r²SCAN+rVV10 relaxed it to zero stress. This record uses 3 of them.", "check_against_measurements": "This film and charge haven't been checked. In the method's main check, which it missed, singly charged ions' barriers in SiO₂ and As₂Se₃ were about a quarter too low. Six looser comparisons were from 56% too low to 31% too high, and four disputed or doubtful measurements were missed by factors of 2 to 9.", "known_errors": "Cells' barriers scatter by a median 21% of their mean. A missed chain leaves a barrier too high, and a missed site too low. Searched twice as hard from another seed, 11 barriers under 2.8 eV moved by a mean of 7% (37% at worst). Higher ones are usually too high: 11 moved by a mean of 12% (39% at worst), mostly downwards. The RPA, at r²SCAN's structures, differed from 113 full shells' barriers by a mean of 4%, and VASP's r²SCAN from 14 barriers by 1%. In cells four times as large, 9 barriers at charge +1 moved by a mean of 1.4%, and 3 other saddles weren't found again. Real films have rarer and deeper traps, and other defects, than a few small cells do.", "film_alone": {"atoms_in_a_cell": {"Al": 54, "N": 54}, "density_g_per_cm3": 3.11, "r²SCAN_permittivity_at_Γ_as_a_median_of_three_cells": {"static": 9.71, "optical": 4.26}, "gap_at_Γ_eV": {"r²SCAN": 2.81, "r²SCAN+rVV10": 2.77, "PBEsol": 2.27, "HSE06": 3.54, "DD-PBE0": 4.12}}, "definitions": "A cell's barrier is the highest top on the lowest chain of hops found that takes the guest from its lowest site to a site at least 10 Å away, and counts from the lowest site. The search, in r²SCAN, pulled the guest from the low sites in many directions, ran elastic bands between some of them, converged the saddles that mattered, and relaxed to both sides of each. The other methods were run only at the first site and r²SCAN's one or two highest tops, so they can miss their own highest. It's that atom's own barrier, with no field and no other defect. The charge is the whole cell's, and the barrier has no correction for its images. The film's strain energy is that of its atoms as they stand, with the guest taken away, over the untouched film. Its lasting change compares the last site with the first, each emptied and relaxed. Two of the film's atoms count as bonded up to 0.33 Å over their covalent radii's sum, unless both are Si, Ge, B or P and they share two or more N, O or C neighbours. A bond is listed as broken or made only if their distance also changes by over 0.5 Å, and a metal's contacts with metals, Si or Ge aren't listed.", "this_charge's_mean_energy_over_the_stablest_at_mid-gap_eV": {"r²SCAN": 0.0, "HSE06": 0.0}, "methods_spread_percent_of_r²SCAN's": 6, "methods_agree_on_the_cells'_order": false, "rates": {"about": "log₁₀ of the rate a second of such a move, from each method's mean barrier, with an assumed prefactor of 10¹³ a second, no field, and the film and the charge unchanged. An error of 0.2 eV is 1.5 powers of ten at 400 °C.", "100 °C": {"r²SCAN": -75.5, "r²SCAN+rVV10": -76.0, "PBEsol": -70.7, "HSE06": -73.4, "DD-PBE0": -73.6, "r²SCAN's_slowest_and_fastest_cells": [-82.7, -61.9]}, "400 °C": {"r²SCAN": -36.0, "r²SCAN+rVV10": -36.3, "PBEsol": -33.4, "HSE06": -34.9, "DD-PBE0": -35.0, "r²SCAN's_slowest_and_fastest_cells": [-40.1, -28.5]}}, "by_cell": {"cell 1": {"search": "9 paths that a learned potential proposed, 157 pulls and 7 bands met 93 sites and 38 converged saddles, in 9,586 force calls, of which the last 4,690 gained little or nothing.", "r²SCAN": {"lowest_site": {"film's_bonds_changed": {"broken": {"Al–N": 11}, "made": {"Al–N": 14}}, "neighbours_Å": "N 2.74, N 2.76, N 2.86, N 2.88, Al 2.92, Al 2.96, N 3.06, N 3.07, N 3.08, N 3.10, Al 3.13, Al 3.14", "guest's_Bader_charge_e": 0.64, "cell's_moment_μB": 0, "highest_filled_level": {"over_the_film's_valence_edge_eV": 0.04, "share_on_the_guest": 0.06}, "film's_strain_energy_eV": 2.61, "atoms_within_3.6_Å_of_the_guest_xyz": "N -0.66 -2.58 -0.65; N -1.33 0.73 2.31; N 2.57 1.24 -0.22; N -1.77 1.55 -1.66; Al 0.98 -2.23 -1.62; Al 1.77 2.07 1.17; Al 0.17 -0.03 3.05; N 0.13 2.97 0.73; N -0.06 -0.96 -2.91; N 2.37 -1.95 -0.23; N 0.53 -2.00 2.30; Al -0.56 2.86 -1.14; Al -0.59 0.87 -2.95; Al -0.72 -2.83 1.25; Al -1.44 2.45 1.74; Al -3.14 0.58 -1.01; Al 3.36 -0.36 0.18; N 0.69 2.16 -2.53; N 1.60 1.20 2.89; Al -2.81 -0.30 2.16; Al -2.46 -2.58 -0.32; N -2.45 -2.12 1.56"}, "highest_top": {"distance_from_the_lowest_site_Å": 0.5, "film's_bonds_changed_since_then": {"broken": {"Al–N": 11}, "made": {"Al–N": 8}}, "neighbours_Å": "Al 2.50, N 2.62, N 2.62, Al 2.73, N 2.74, N 2.80, Al 2.94, Al 3.00, N 3.10, N 3.15, N 3.22", "guest's_Bader_charge_e": 0.56, "cell's_moment_μB": 0, "highest_filled_level": {"over_the_film's_valence_edge_eV": -0.28, "share_on_the_guest": 0.05}, "film's_strain_energy_eV": 6.31, "atoms_within_3.6_Å_of_the_guest_xyz": "Al -1.12 -1.34 1.79; N 2.37 1.09 0.22; N -1.08 -2.37 0.31; Al 2.00 -0.50 -1.78; N -1.88 1.57 -1.24; N 0.49 -0.33 -2.74; N -1.44 0.44 2.45; Al -0.54 1.16 -2.65; Al -0.65 2.86 -0.66; N 2.38 -1.96 0.35; Al 1.63 2.07 1.70; N -0.05 2.91 1.20; N 0.66 2.48 -1.95; Al -3.22 0.48 -0.58; N 0.33 -1.84 2.78; Al 3.29 -0.42 0.77; Al 2.35 2.12 -1.29; Al 0.09 -0.04 3.54; Al -1.62 2.31 2.20"}, "hops": [{"top_eV": 5.55, "neighbours_at_the_top_Å": "Al 2.50, N 2.62, N 2.62, Al 2.73, N 2.74, N 2.80, Al 2.94, Al 3.00, N 3.10, N 3.15, N 3.22", "next_site_eV": 1.5, "neighbours_there_Å": "N 2.85, N 2.86, Al 2.88, N 2.88, N 2.92, N 2.95, N 2.98, Al 2.99, N 2.99, Al 3.06, Al 3.10, Al 3.10, Al 3.15", "guest_moves_Å": 3.7, "film's_largest_move_Å": 3.2, "lesser_sites_passed": 7}, {"top_eV": 4.74, "neighbours_at_the_top_Å": "N 2.50, N 2.52, N 2.60, Al 2.62, Al 2.77, Al 2.86, N 2.92, N 2.93, N 3.05, N 3.07", "next_site_eV": 1.55, "neighbours_there_Å": "N 2.76, N 2.76, N 2.79, Al 2.84, N 2.85, N 2.87, Al 2.93, N 2.99, Al 3.03, Al 3.08, N 3.21", "guest_moves_Å": 0.2, "film's_largest_move_Å": 2.5, "lesser_sites_passed": 1}, {"top_eV": 4.67, "neighbours_at_the_top_Å": "N 2.72, Al 2.76, N 2.76, Al 2.85, N 2.88, N 2.93, N 2.99, N 3.02, N 3.02, Al 3.13", "next_site_eV": 1.09, "neighbours_there_Å": "N 2.66, Al 2.83, N 2.83, N 2.89, N 3.11, N 3.17, N 3.20", "guest_moves_Å": 4.5, "film's_largest_move_Å": 2.4, "lesser_sites_passed": 6}, {"top_eV": 4.84, "neighbours_at_the_top_Å": "N 2.54, N 2.55, N 2.60, N 2.68, Al 2.72, Al 2.73, Al 2.81, N 2.84, Al 2.86, N 2.95, N 3.33", "next_site_eV": 1.95, "neighbours_there_Å": "N 2.78, Al 2.86, Al 3.01, Al 3.01, N 3.10, N 3.10, N 3.14, Al 3.16, N 3.17, N 3.17, N 3.18, Al 3.25, N 3.26, Al 3.27, Al 3.28, N 3.45", "guest_moves_Å": 6.3, "film's_largest_move_Å": 3.1, "lesser_sites_passed": 7}, {"top_eV": 5.33, "neighbours_at_the_top_Å": "N 2.50, N 2.62, Al 2.64, N 2.68, Al 2.71, Al 2.79, N 2.79, N 2.81, N 2.88, N 2.89, Al 3.03", "next_site_eV": 2.65, "neighbours_there_Å": "N 2.56, Al 2.57, N 2.81, Al 2.83, N 2.85, N 2.87, Al 2.98, Al 3.02, N 3.08, N 3.09, N 3.15", "guest_moves_Å": 4.9, "film's_largest_move_Å": 2.7, "lesser_sites_passed": 5}, {"top_eV": 4.75, "neighbours_at_the_top_Å": "N 2.65, N 2.73, Al 2.78, N 2.80, N 2.89, Al 2.94, Al 3.03, N 3.04, N 3.13, N 3.27", "next_site_eV": 2.43, "neighbours_there_Å": "N 2.56, N 2.64, N 2.86, Al 2.94, Al 2.96, N 3.00, N 3.02", "guest_moves_Å": 1.5, "film's_largest_move_Å": 2.2, "lesser_sites_passed": 6}], "film's_bonds_changed_at_the_end": {"broken": {"Al–N": 16}, "made": {"Al–N": 14}}, "lasting_change_in_the_film_eV": -1.68}}, "cell 2": {"search": "13 paths that a learned potential proposed, 203 pulls and 7 bands met 93 sites and 52 converged saddles, in 10,686 force calls, of which the last 4,733 gained little or nothing.", "r²SCAN": {"lowest_site": {"film's_bonds_changed": {"broken": {"Al–N": 9}, "made": {"Al–N": 9}}, "neighbours_Å": "N 2.77, N 2.83, N 2.85, N 2.91, Al 2.96, Al 3.05, N 3.06, Al 3.13, N 3.23, N 3.24, N 3.25", "guest's_Bader_charge_e": 0.67, "cell's_moment_μB": 0, "highest_filled_level": {"over_the_film's_valence_edge_eV": -0.32, "share_on_the_guest": 0.03}, "film's_strain_energy_eV": 1.84, "atoms_within_3.6_Å_of_the_guest_xyz": "N 0.76 -2.58 0.63; N -0.53 1.93 1.99; N -0.73 0.55 -2.70; N 2.88 -0.39 0.11; Al 0.22 2.09 -2.08; Al -1.65 2.48 0.67; N -2.84 0.79 0.83; Al 0.60 -1.82 2.47; Al -1.73 0.67 2.52; Al -0.87 -2.93 -0.70; Al 2.66 -0.22 -1.76; Al 2.67 0.61 1.65; N 1.57 -1.57 -2.35; N 2.02 1.64 -1.92; N -1.14 -1.12 2.82; N -2.34 -2.24 0.24; Al 0.01 -1.19 -3.14; N -0.85 3.10 -0.99; Al -3.34 -0.71 -0.21; Al 2.75 -2.17 0.51; N 1.92 -0.46 2.97"}, "highest_top": {"distance_from_the_lowest_site_Å": 3.5, "film's_bonds_changed_since_then": {"broken": {"Al–N": 4}, "made": {"Al–N": 3}}, "neighbours_Å": "N 2.40, N 2.57, N 2.58, Al 2.63, Al 2.73, N 2.81, N 2.90", "guest's_Bader_charge_e": 0.52, "cell's_moment_μB": 0, "highest_filled_level": {"over_the_film's_valence_edge_eV": 0.56, "share_on_the_guest": 0.12}, "film's_strain_energy_eV": 5.86, "atoms_within_3.6_Å_of_the_guest_xyz": "N 0.21 0.93 2.21; N -0.58 -2.21 -1.17; N 0.83 1.95 -1.47; Al -2.63 0.11 -0.06; Al 2.19 0.69 -1.48; N 2.77 0.23 0.35; Al 0.23 -0.78 2.73; N -2.22 0.64 -1.74; Al 1.97 1.25 1.82; Al -1.10 -2.76 0.41; Al -0.87 2.04 -2.07; Al -1.74 -1.18 -2.27; N -0.67 -2.32 2.12; Al 0.68 -2.08 -2.47; N 2.31 -1.01 -2.15; N -2.94 -1.69 0.55"}, "hops": [{"neighbours_at_the_top_Å": "N 2.40, N 2.57, N 2.58, Al 2.63, Al 2.73, N 2.81, N 2.90", "next_site_eV": 3.3, "neighbours_there_Å": "N 2.56, Al 2.64, N 2.65, Al 2.71, N 2.82, N 2.86, Al 2.89, Al 2.93, N 2.95, Al 3.00, N 3.00, N 3.01", "guest_moves_Å": 6.9, "film's_largest_move_Å": 1.2, "lesser_sites_passed": 2}, {"top_eV": 4.44, "neighbours_at_the_top_Å": "N 2.56, Al 2.64, N 2.66, Al 2.70, N 2.82, N 2.87, N 2.95, Al 2.95, N 2.97, N 2.98, Al 3.03", "next_site_eV": 3.75, "neighbours_there_Å": "N 2.56, Al 2.64, N 2.67, Al 2.68, N 2.81, N 2.89, N 2.96, N 2.96, N 2.96, Al 2.96, Al 3.01", "guest_moves_Å": 0.0, "film's_largest_move_Å": 1.5}, {"top_eV": 4.41, "neighbours_at_the_top_Å": "N 2.55, Al 2.63, N 2.64, Al 2.67, N 2.81, N 2.89, N 2.93, Al 2.95, N 2.98", "next_site_eV": 3.89, "neighbours_there_Å": "N 2.56, Al 2.63, N 2.64, Al 2.66, N 2.80, N 2.89, N 2.92, Al 2.95, N 2.97", "guest_moves_Å": 0.0, "film's_largest_move_Å": 1.2, "lesser_sites_passed": 1}, {"top_eV": 4.19, "neighbours_at_the_top_Å": "N 2.57, Al 2.65, N 2.66, Al 2.67, N 2.74, N 2.91, N 2.93, Al 2.94, N 2.97, N 3.01, N 3.45", "next_site_eV": 3.62, "neighbours_there_Å": "N 2.58, N 2.65, N 2.67, N 2.68, Al 2.70, Al 2.75, Al 2.79, N 3.07, N 3.15, N 3.24", "guest_moves_Å": 1.3, "film's_largest_move_Å": 1.4, "lesser_sites_passed": 1}, {"top_eV": 5.22, "neighbours_at_the_top_Å": "N 2.44, N 2.56, Al 2.72, N 2.73, Al 2.75, Al 2.95, N 3.02, N 3.35", "next_site_eV": 0.62, "neighbours_there_Å": "Al 2.74, N 2.74, N 2.75, N 2.77, Al 2.79, Al 2.92, Al 2.94, Al 2.97, Al 2.99, N 3.00, N 3.01, N 3.13", "guest_moves_Å": 4.0, "film's_largest_move_Å": 1.5}, {"top_eV": 4.71, "neighbours_at_the_top_Å": "N 2.56, Al 2.63, N 2.63, N 2.75, N 2.83, Al 2.85, Al 2.86, Al 2.88, N 2.90, N 3.70", "next_site_eV": 2.35, "neighbours_there_Å": "N 2.61, N 2.80, N 2.80, N 2.86, Al 3.03, Al 3.07, Al 3.07, N 3.12, N 3.14, N 3.15, N 3.20", "guest_moves_Å": 4.0, "film's_largest_move_Å": 2.2, "lesser_sites_passed": 1}], "film's_bonds_changed_at_the_end": {"broken": {"Al–N": 13}, "made": {"Al–N": 14}}, "lasting_change_in_the_film_eV": 3.16}}, "cell 3": {"search": "4 paths that a learned potential proposed, 201 pulls and 11 bands met 82 sites and 19 converged saddles, in 8,768 force calls, of which the last 4,723 gained little or nothing.", "r²SCAN": {"lowest_site": {"film's_bonds_changed": {"broken": {"Al–N": 10}, "made": {"Al–N": 11}}, "neighbours_Å": "N 2.78, N 2.89, N 2.92, Al 2.99, N 3.00, N 3.02, Al 3.03, Al 3.10, N 3.12, N 3.12, Al 3.15, N 3.31", "guest's_Bader_charge_e": 0.7, "cell's_moment_μB": 0, "highest_filled_level": {"over_the_film's_valence_edge_eV": -0.19, "share_on_the_guest": 0.02}, "film's_strain_energy_eV": 3.0, "atoms_within_3.6_Å_of_the_guest_xyz": "N -0.62 -0.44 -2.67; N -0.09 2.25 1.81; N 2.50 -1.38 0.59; Al 1.56 -1.47 2.10; N -0.25 -2.16 2.06; N -2.73 0.50 1.19; Al -0.38 1.43 -2.64; Al 1.82 1.74 1.80; N 1.32 0.26 2.81; N -0.74 2.72 -1.34; Al -1.90 -2.31 0.99; Al 0.42 -2.04 -2.39; N 0.54 -3.13 -0.95; Al -0.38 1.02 3.24; Al -0.41 3.37 0.43; Al -2.42 -0.88 -2.27; N -2.42 -2.27 -1.02; N 3.10 1.63 0.43"}, "highest_top": {"distance_from_the_lowest_site_Å": 9.7, "film's_bonds_changed_since_then": {"broken": {"Al–N": 21}, "made": {"Al–N": 19}}, "neighbours_Å": "N 2.79, Al 2.79, N 2.82, N 2.82, Al 2.88, N 2.89, N 2.97, Al 2.98, Al 3.07, N 3.11, N 3.13, Al 3.27, N 3.34", "guest's_Bader_charge_e": 0.66, "cell's_moment_μB": 0, "highest_filled_level": {"over_the_film's_valence_edge_eV": -0.72, "share_on_the_guest": 0.04}, "film's_strain_energy_eV": 9.07, "atoms_within_3.6_Å_of_the_guest_xyz": "N 1.64 -2.23 -0.37; Al -2.39 1.44 0.15; N 2.66 0.90 -0.23; N -1.20 2.15 1.37; Al 2.37 -1.32 0.96; N -0.93 -1.87 -2.00; N -2.91 -0.37 0.47; Al -0.07 -2.87 -0.78; Al -0.25 2.10 -2.24; N -1.97 1.74 -1.63; N 0.73 0.54 -2.97; Al 0.28 3.02 0.72; N 1.26 -1.47 2.46; N -1.13 -2.97 0.80; Al -0.53 -2.16 2.41; N -1.41 -0.60 2.96; Al -1.22 1.23 2.97; N 0.67 3.18 -1.12; Al 2.49 0.72 -2.30; Al 0.31 -1.30 -3.24"}, "hops": [{"top_eV": 5.69, "neighbours_at_the_top_Å": "N 2.54, N 2.69, N 2.72, Al 2.79, Al 2.80, N 2.84, Al 2.86, N 2.91, Al 3.14", "next_site_eV": 4.85, "neighbours_there_Å": "N 2.63, N 2.66, N 2.71, Al 2.77, Al 2.81, Al 2.81, N 2.84, N 2.95", "guest_moves_Å": 2.9, "film's_largest_move_Å": 2.4, "lesser_sites_passed": 5}, {"top_eV": 6.36, "neighbours_at_the_top_Å": "N 2.60, N 2.68, Al 2.78, Al 2.87, N 2.96, N 2.99, N 3.13", "next_site_eV": 2.23, "neighbours_there_Å": "N 2.70, N 2.75, Al 2.87, N 2.89, N 2.92, Al 2.94, N 3.00, Al 3.10, N 3.10, Al 3.12, N 3.13, N 3.14, Al 3.17", "guest_moves_Å": 3.2, "film's_largest_move_Å": 1.8, "lesser_sites_passed": 5}, {"top_eV": 5.49, "neighbours_at_the_top_Å": "N 2.65, Al 2.76, N 2.87, Al 2.88, N 2.89, N 2.93, Al 2.94, N 2.95, N 2.98, N 3.03, N 3.06, Al 3.07, Al 3.10, Al 3.12", "next_site_eV": 4.74, "neighbours_there_Å": "N 2.75, N 2.83, N 2.84, N 2.92, Al 2.92, Al 2.99, Al 2.99, N 3.00, Al 3.03, N 3.04, Al 3.06, N 3.12, Al 3.14, N 3.15, N 3.18", "guest_moves_Å": 0.5, "film's_largest_move_Å": 2.1}, {"top_eV": 6.7, "neighbours_at_the_top_Å": "N 2.68, N 2.70, N 2.72, N 2.81, Al 2.92, Al 2.94, N 3.04, N 3.31", "next_site_eV": 6.05, "neighbours_there_Å": "N 2.73, N 2.87, N 2.87, Al 3.00, N 3.06, Al 3.06, N 3.14, Al 3.27, N 3.27, Al 3.28, N 3.36", "guest_moves_Å": 3.3, "film's_largest_move_Å": 1.8, "lesser_sites_passed": 1}, {"top_eV": 7.01, "neighbours_at_the_top_Å": "N 2.79, Al 2.79, N 2.82, N 2.82, Al 2.88, N 2.89, N 2.97, Al 2.98, Al 3.07, N 3.11, N 3.13, Al 3.27, N 3.34", "next_site_eV": 3.05, "neighbours_there_Å": "N 2.79, N 2.79, Al 2.81, Al 2.84, N 2.85, N 2.91, Al 2.92, Al 2.96, N 2.99, N 3.04, Al 3.52, N 3.53", "guest_moves_Å": 0.5, "film's_largest_move_Å": 1.6, "lesser_sites_passed": 1}, {"top_eV": 5.16, "neighbours_at_the_top_Å": "N 2.69, N 2.77, N 2.80, Al 2.83, N 2.87, N 2.90, N 2.94, Al 2.96, Al 2.99, Al 3.04, N 3.46", "next_site_eV": 2.27, "neighbours_there_Å": "N 2.83, N 2.88, N 2.93, Al 2.95, N 3.07, Al 3.07, Al 3.12, N 3.14, N 3.14, N 3.16, Al 3.23, Al 3.25, N 3.25, N 3.33", "guest_moves_Å": 2.1, "film's_largest_move_Å": 2.2, "lesser_sites_passed": 2}], "film's_bonds_changed_at_the_end": {"broken": {"Al–N": 18}, "made": {"Al–N": 18}}, "lasting_change_in_the_film_eV": 1.68}}}, "doubts": ["Some of these results are doubtful; see the notes after them."], "notes_on_the_results": {"doubts": ["In cell 2 the guest leaves the film damaged, so a lower way probably exists, which may be a collective one.", "In cell 3 the guest leaves the film damaged, so a lower way probably exists, which may be a collective one.", "In the single step over the highest top in cell 3, one of the film's atoms moves 1.8 Å, and the guest only 0.5 Å. That may be what frees the guest, or a lower chain may avoid it."]}, "run_times": ["further relaxations at one charge, in r²SCAN at the searches' cutoff, in our DFT code, 3 runs (109 atoms): 44 to 56 s each on one H100.", "a stretch of the search for hops, in r²SCAN at the searches' cutoff, in our DFT code, 6 runs (109 atoms): 252 to 399 s each on one H100.", "searches for saddles and their ends with a learned potential, and not DFT, 6 runs (109 atoms): 367 to 650 s each on one shared H100.", "saddles from proposed paths, in r²SCAN at the searches' cutoff, in our DFT code, 3 runs (109 atoms): 93 to 266 s each on one H100.", "single points in r²SCAN, with the search for lower states, in our DFT code, 12 runs (108 to 109 atoms): 65 to 320 s each on 8 vCPUs (AMD EPYC 9755).", "single points in r²SCAN, then r²SCAN+rVV10, then PBEsol, with the search for lower states, in our DFT code, 6 runs (109 atoms): 63 to 111 s each on 8 vCPUs (AMD EPYC 9755).", "single points in HSE06, then DD-PBE0, with the search for lower states, in our DFT code, 6 runs (109 atoms): 13 to 21 s each on one H100.", "relaxations of the film with the guest taken out, in r²SCAN at the searches' cutoff, in our DFT code, 3 runs (108 atoms): 317 to 368 s each on 4 vCPUs (AMD EPYC 9755)."]}